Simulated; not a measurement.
{"formula": "FeNi3Ga2", "space_group": "P-3m1", "property": "plasma frequency and Fermi velocity", "method": {"name": "r²SCAN", "program": "The DFT code and BoltzTraP2 26.3.1", "known_error": "In our tests on 28 metals, its plasma frequencies missed the measured ones by 13% in the median and were mostly too high, most of all in the magnets Fe and FeSn, at 1.7 and 2.6 times the measured."}, "notes": ["BoltzTraP2 interpolated the bands from 449 irreducible k-points. The sums over the Fermi surface are at 300 K, without spin–orbit coupling. The plasma frequency is Drude's, unscreened. All electrons are taken to have one mean free path λ, which isn't calculated. Correlations that make electrons heavier are left out.", "These are the figures of the magnetic order that is given, and can change much with that order.", "The remaining notes are on the crystal's structure and ground state.", "r²SCAN puts the magnetic metals Cr, Fe and Co too low in energy beside many of their compounds, so one that has been made can seem unstable, most of all where that element is among its competing phases.", "r²SCAN can give a metal moments that are too large, or that the real one lacks, and can choose the wrong order."], "values": {"plasma_frequency_eV": 3.84, "rms_fermi_velocity_1e5_m_per_s": 3.38, "resistivity_times_mean_free_path_1e-16_ohm_m2": 12.8, "lowest_plasma_frequency_eV": 3.01, "highest_plasma_frequency_eV": 4.19, "resistivity_times_mean_free_path_along_best_axis_1e-16_ohm_m2": 11.4, "resistivity_times_mean_free_path_along_worst_axis_1e-16_ohm_m2": 17.1}, "structure": {"cell": {"a": 4.036, "c": 4.986}, "sites": [["Fe", "1a", 0, 0, 0], ["Ni", "1b", 0, 0, 0.5], ["Ni", "2d", "1/3", "2/3", 0.1707], ["Ga", "2d", "1/3", "2/3", 0.6784]], "relaxed_in": "r²SCAN", "starting_structure": "a calculated one from the Alexandria database"}, "ground_state": {"method": "r²SCAN", "program": "dft", "energy_above_hull_meV_per_atom": 25, "magnetic_order": "antiferromagnetic"}, "notes_on_the_results": {"notes": ["The plasma frequency is 4.19 eV in the ab plane and 3.01 along c, with a root mean square of 3.84. On their own k-mesh, these sums have 0.58 states per eV and atom at the Fermi level.", "The resistivity times λ is 11.4 × 10⁻¹⁶ Ω m² in the ab plane and 17.1 along c, with a harmonic mean of 12.8."]}, "run_times": {"this_property": ["r²SCAN single point with band energies, 5 runs (12 atoms, 576 k-points, spin-polarised): from 17 s (bands at 69 k-points) to 43 s (bands at 320 k-points) on 16 vCPUs (AMD EPYC), summing to 2.6 min.", "BoltzTraP2, band interpolation and Boltzmann transport, 3 runs (12 atoms, 18 bands): from 7 s (69 irreducible k-points) to 11 s (449 irreducible k-points) on 4 vCPUs (AMD EPYC), summing to 27 s.", "Together these used 43 vCPU-minutes."]}}